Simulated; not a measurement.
{"formula": "AgZn14Al", "space_group": "Amm2", "property": "electric field gradients and quadrupole couplings", "method": {"name": "r²SCAN", "program": "dft", "known_error": "In our tests on 74 crystals, 83 quadrupole couplings of various elements lay typically 10% from the measured ones, and within 25% four times in five, though small ones can be far off."}, "notes": ["The gradients are for atoms at rest. Vzz is the tensor's principal value of largest size. A coupling is the size of eQVzz/h, for the isotope's tabulated quadrupole moment Q (Stone, IAEA, INDC(NDS)-0833, 2021). A site's number counts its element's sites in the structure's order."], "structure": {"cell": {"a": 9.877, "b": 5.252, "c": 9.122}, "sites": [["Ag", "2a", 0, 0, 0], ["Zn", "2b", 0.5, 0, 0.1663], ["Zn", "2b", 0.5, 0, 0.6663], ["Zn", "4c", 0.2557, 0, 0.8328], ["Zn", "4c", 0.2555, 0, 0.3331], ["Zn", "4d", 0, 0.2503, 0.2499], ["Zn", "4e", 0.5, 0.2501, 0.4167], ["Zn", "8f", 0.2535, 0.2494, 0.5833], ["Al", "2a", 0, 0, 0.4997]], "relaxed_in": "r²SCAN", "starting_structure": "a calculated one from the Alexandria database"}, "values": {"sites": {"Ag": {"Vzz_1e21_V_per_m2": 6.68, "asymmetry": 0.06}, "Zn1": {"Vzz_1e21_V_per_m2": 4.19, "asymmetry": 0.0, "isotope": "67Zn", "quadrupole_coupling_size_MHz": 12.4, "highest_NQR_line_MHz": 3.71}, "Zn2": {"Vzz_1e21_V_per_m2": 4.27, "asymmetry": 0.01, "isotope": "67Zn", "quadrupole_coupling_size_MHz": 12.6, "highest_NQR_line_MHz": 3.78}, "Zn3": {"Vzz_1e21_V_per_m2": 4.38, "asymmetry": 0.06, "isotope": "67Zn", "quadrupole_coupling_size_MHz": 12.9, "highest_NQR_line_MHz": 3.87}, "Zn4": {"Vzz_1e21_V_per_m2": 4.4, "asymmetry": 0.04, "isotope": "67Zn", "quadrupole_coupling_size_MHz": 13.0, "highest_NQR_line_MHz": 3.9}, "Zn5": {"Vzz_1e21_V_per_m2": 6.08, "asymmetry": 0.18, "isotope": "67Zn", "quadrupole_coupling_size_MHz": 17.9, "highest_NQR_line_MHz": 5.34}, "Zn6": {"Vzz_1e21_V_per_m2": 3.97, "asymmetry": 0.05, "isotope": "67Zn", "quadrupole_coupling_size_MHz": 11.7, "highest_NQR_line_MHz": 3.51}, "Zn7": {"Vzz_1e21_V_per_m2": 4.2, "asymmetry": 0.05, "isotope": "67Zn", "quadrupole_coupling_size_MHz": 12.4, "highest_NQR_line_MHz": 3.71}, "Al": {"Vzz_1e21_V_per_m2": 3.12, "asymmetry": 0.22, "Vzz_axis": "along a", "isotope": "27Al", "quadrupole_coupling_size_MHz": 11.1, "highest_NQR_line_MHz": 3.29}}}, "ground_state": {"method": "r²SCAN", "program": "dft", "energy_above_hull_meV_per_atom": 28, "magnetic_order": "none"}, "notes_on_the_results": {"notes": ["By Löwdin's projections, Al's p orbital along the axis of Vzz holds 1.09 electrons, and the two across it 1.15 each on average. These counts move charge from anions to cations, so they compare only between sites with like neighbours, and to about 0.03 electron. In our tests an imbalance of under 0.2 electron followed the gradient poorly.", "At Ag, Zn1, Zn2, Zn3, Zn4, Zn5, Zn6 and Zn7, a coarser mesh of k-points may change the gradient by up to a quarter, or by 0.04 × 10²¹ V/m² where it is small."]}, "run_times": {"this_property": ["r²SCAN single point with electric field gradients, 2 runs (16 atoms): 18 s (384 k-points) and 34 s (768 k-points) on 16 vCPUs (AMD EPYC).", "r²SCAN single point (16 atoms, 960 k-points): 59 s on 16 vCPUs (AMD EPYC).", "Together these used 30 vCPU-minutes."]}}